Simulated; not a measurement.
{"formula": "LiTiI4", "space_group": "P2/m", "property": "band gap", "method": {"name": "HSE06, without phonons or spin–orbit coupling, but for the values that name the coupling", "program": "dft", "known_error": "In our tests on 44 magnetic insulators of 3d metals, HSE06 missed the measured gap, mostly an edge of absorption, by 0.7 eV on average, and was usually too wide."}, "notes": ["The least direct gap is taken within one spin.", "HSE06's band edges were sought on its k-mesh, at points where the ground state's bands lie at or near their edges, and where its own levels pointed to a narrower gap. So a place that symmetry doesn't fix is usually taken from those bands, and is only rough.", "HSE06 can hold up moments and open a false gap in a compound that is really a metal, as many with one d electron or a mixed valence are.", "That is with the moments along c, and is only an estimate, since a magnet's band edges may be other states in the two methods.", "Coordinates of k are in the reciprocal axes of the conventional cell.", "The remaining notes are on the crystal's structure and ground state.", "r²SCAN+U+rVV10 can choose the wrong magnetic order, or give one to a crystal that really has none.", "A U can give moments to a compound with one d electron that really has none, as it does the metal SrVO₃, and VO₂, whose ions really pair."], "caution": "The crystal's structure or ground state is in some doubt; see the notes after the results.", "structure": {"cell": {"a": 7.095, "b": 4.144, "c": 6.738, "beta": 90.56}, "sites": [["Li", "1a", 0, 0, 0], ["Ti", "1e", 0.5, 0.5, 0], ["I", "2m", 0.342, 0, 0.2418], ["I", "2n", 0.1807, 0.5, 0.7576]], "relaxed_in": "r²SCAN+U+rVV10 (U = 1.4 eV on Ti)", "starting_structure": "a calculated one from the Alexandria database"}, "values": {"band_gap_eV": 2.37, "gap_type": "indirect", "valence_top_at": "near k = (0.19, 0.19, −0.17)", "conduction_bottom_at": "zone-boundary point k = (0.5, 0.5, −0.5)", "least_direct_gap_eV": 2.52, "least_direct_gap_at": "near k = (0.24, 0.25, −0.19)", "band_gap_with_spin_orbit_eV": 2.09, "sizes_of_the_largest_moments_within_atomic_spheres_μB": {"Ti": 0.94}}, "ground_state": {"method": "r²SCAN+U+rVV10", "program": "dft", "energy_above_hull_meV_per_atom": 0, "band_gap_eV": 1.69, "band_gap_with_spin_orbit_eV": 1.41, "magnetic_order": "ferromagnetic", "kind_of_order_is_decided_in_this_method": false}, "notes_on_the_results": {"notes": ["Both edges belong to the majority spin.", "The gap with spin–orbit coupling is HSE06's, less the 0.28 eV that the coupling takes from the gap in r²SCAN+U+rVV10 on this structure.", "The remaining notes are on the crystal's structure and ground state.", "The magnetic order is undecided, since the lowest states are too close to rank with confidence."]}, "run_times": {"this_property": ["HSE06 single point with band energies (6 atoms, 45 k-points, bands at 10 k-points, spin-polarised): 65 s on 16 vCPUs (Intel Xeon)."]}}